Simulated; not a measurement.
{"formula": "Y2Pt2In", "space_group": "P4/mbm", "property": "Bader charges", "method": {"name": "r²SCAN, with Bader's analysis of the density", "program": "our DFT code", "known_error": "In our tests on over 100 crystals, our DFT code's and VASP's mean charges of an element differed by 0.01 e in the median, and by about 0.3 e at most, in perchlorates, where our DFT code's match a calculation with all the electrons."}, "notes": ["A Bader charge is not an oxidation state: in a salt it's usually smaller, and in an alloy it also counts how the atoms share the space.", "Our own script averages the atoms' charges, and gives any maximum of the density on a bond between two like atoms of a non-metal or metalloid to those atoms.", "Electrons between the atoms, as in an electride, count as an atom's unless the density has a maximum there.", "The values leave out spin–orbit coupling."], "caution": "The crystal's structure or ground state is in some doubt; see the notes after the results.", "values": {"mean_charges_e": {"Y": 1.75, "Pt": -1.65, "In": -0.21}, "mean_basin_volumes_Å3": {"Y": 14.8, "Pt": 27.2, "In": 26.0}}, "structure": {"cell": {"a": 7.718, "c": 3.691}, "sites": [["Y", "4g", 0.1702, 0.6702, 0], ["Pt", "4h", 0.3694, 0.8694, 0.5], ["In", "2b", 0, 0, 0.5]], "relaxed_in": "r²SCAN", "starting_structure": "a calculated one from the Materials Cloud three-dimensional crystals database, as copied in the data set Massive Atomic Diversity"}, "ground_state": {"method": "r²SCAN", "program": "our DFT code", "energy_above_hull_meV_per_atom": 31, "magnetic_order": "none"}, "notes_on_the_results": {"notes": ["The remaining notes are on the crystal's structure and ground state.", "Learned potentials relaxed some other structures of this formula and put them higher, and DFT didn't calculate them, so one may still be lower."]}, "run_times": {"this_property": ["Our DFT code, r²SCAN single point with Bader charges (10 atoms, 400 k-points): 25 s on 4 vCPUs (Intel Xeon)."]}}